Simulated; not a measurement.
{"formula": "FeRh6Ir", "space_group": "P4/mmm", "property": "magnetic ground state among collinear orders", "method": {"name": "r²SCAN", "program": "dft", "known_error": "On metals of V to Ni other than oxides and halides in our tests, it told rightly whether a magnet has a net moment or is an antiferromagnet in 82 of 96, made strong magnets' net moments 14% too large on average, and gave moments to 13 of 22 that have no magnetic order. Its competing phases and elements may have used any of our builds. Put on one zero, their energies agreed within 0.13 meV per atom in nine of ten, but about one magnetic run in fifty ended in another state."}, "notes": ["The moments are spins alone, and a site's is that within a sphere whose radius is about 0.4 of its atom's shortest bond.", "The values with spin–orbit coupling rest on a further run, with no atom moved and the spins started along c. All the others leave it out.", "r²SCAN puts the magnetic metals Cr, Fe and Co too low in energy beside many of their compounds, so one that has been made can seem unstable, most of all where that element is among its competing phases.", "Plain r²SCAN's moments in the antiferromagnetic metals that we tested were about right where the measured ones are large, but 1 to 2 μB too high where those are about 2 μB or less. Plain r²SCAN also gives moments, small or large, to many metals that have no magnetic order."], "caution": "Some of these results are doubtful; see the notes after them.", "values": {"magnetic_order": "antiferromagnetic", "kind_of_order_is_decided_in_this_method": true, "net_moment_μB_per_formula_unit": 0.0, "site_moments_μB": {"Fe": [3.37, -3.37]}, "with_spin_orbit": {"sizes_of_spin_moments_μB": {"Fe": 3.37}}, "without_it_on_the_same_k_points": {"sizes_of_spin_moments_μB": {"Fe": 3.37}}, "list_of_orders": [{"order": "the ground state's order (spins opposed in all of the Fe–Fe pairs at 3.79 Å and all at 5.37 Å)", "energy_meV_per_magnetic_atom": -76}, {"order": "spins opposed in none of the Fe–Fe pairs at 3.79 Å and all at 5.37 Å", "energy_meV_per_magnetic_atom": -52}, {"order": "parallel spins", "energy_meV_per_magnetic_atom": 0}, {"order": "spins opposed in all of the Fe–Fe pairs at 3.79 Å and none at 5.37 Å", "energy_meV_per_magnetic_atom": 0.5}]}, "structure": {"cell": {"a": 5.36, "c": 3.8}, "sites": [["Fe", "1a", 0, 0, 0], ["Rh", "2f", 0, 0.5, 0], ["Rh", "4k", 0.2497, 0.2497, 0.5], ["Ir", "1c", 0.5, 0.5, 0]], "relaxed_in": "r²SCAN", "starting_structure": "a calculated one from the Alexandria database"}, "ground_state": {"method": "r²SCAN", "program": "dft", "energy_above_hull_meV_per_atom": 23}, "notes_on_the_results": {"notes": ["By their coarse meshes of k-points, the list's energies can be several meV off.", "The crystal lies 23 meV per atom above another structure of this formula, one built by analogy with a form of ScRh₆Ir, in space group Fm-3m.", "Spins are opposed in all of the Fe–Fe pairs at 3.80 Å and in all at 5.36 Å. The spins form alternating (111) layers, 2.7 Å apart.", "This is the lowest state found from seven collinear starts. The list's distances and energies, per Fe, are from rougher runs with fewer k-points, on the structure relaxed from parallel spins. With the two compared states relaxed and with the full k-points, this state lies 74 meV per Fe below parallel spins. The list leaves out further states, from +12.8 up.", "By our own fit to the orders' energies, the couplings compete. So a non-collinear order, which this search leaves out, may be lower."]}}